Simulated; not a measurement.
{"formula": "NaV(SO4)2", "space_group": "C2/m", "property": "magnetocrystalline anisotropy and orbital moments", "method": {"name": "r²SCAN with spin–orbit coupling, in the projected form, by second variation", "program": "dft", "known_error": "Our tests hardly cover such a crystal, and so don't give its error. r²SCAN has no unique form for spins that can tilt. On 60 random magnets with small cells, in the DFT code but with older PAW data and coarser k-meshes, the spin–orbit part in its multicollinear form, which we trust less, differed from the projected form's by a median of 21%, and had the other sign for 6. In the projected form, second variation came within 10% of self-consistent runs for 56 of the 58 of those that had both."}, "notes": ["These values belong to the calculated collinear order, which may well not be the real one, and another order would have others.", "In the calculated order, spins are opposed in half of the V–V pairs at 4.80 Å and in all at 5.18 Å. The real crystal's pattern can be another.", "Spin–orbit coupling is added to the collinear state by second variation. In r²SCAN the spin moments within atomic spheres are V ±1.56 μB. This calculation leaves out the U, so its moments and gap differ from the ground state's. Without spin–orbit coupling, and on a rough k-mesh, the gap is about 1.0 eV.", "The anisotropy is for 0 K, and includes the dipolar energy. We haven't tested the orbital moments against measurements.", "The remaining notes are on the crystal's structure and ground state.", "In our tests on oxides, the gap in r²SCAN with a U missed measured ones by 0.5 eV on average, and was about as often too wide as too narrow.", "r²SCAN+U can choose the wrong magnetic order, or give one to a crystal that really has none."], "caution": "Some of these results are doubtful; see the notes after them.", "structure": {"cell": {"a": 8.081, "b": 5.177, "c": 7.074, "beta": 90.33}, "sites": [["Na", "2a", 0, 0, 0], ["V", "2c", 0, 0, 0.5], ["S", "4i", 0.3588, 0, 0.7214], ["O", "4i", 0.2427, 0, 0.5603], ["O", "4i", 0.2816, 0, 0.9041], ["O", "8j", 0.0313, 0.2667, 0.2965]], "relaxed_in": "r²SCAN+U (U = 1 eV on V)", "starting_structure": "a measured one from the Crystallography Open Database"}, "values": {"anisotropy_constant_MJ_per_m3": 0.03, "anisotropy_energy_meV_per_magnetic_atom": 0.027, "easy_axis": "[0.31 −0.08 1]", "hard_axis": "[1 0.07 −0.40]", "direction_is_clear_of_the_known_error": false, "orbital_moments_μB": {"spins along [0.31 −0.08 1]": {"V": -0.037}, "spins along [−0.01 1 0.05]": {"V": -0.036}}}, "ground_state": {"method": "r²SCAN+U", "program": "dft", "energy_above_hull_meV_per_atom": 0, "magnetic_order": "antiferromagnetic", "kind_of_order_is_decided_in_this_method": false}, "notes_on_the_results": {"notes": ["These values may be far off, even in sign, since it is an insulator whose V has 2 of one spin's d orbitals, and none of the other's, over 80% full.", "The easiest direction comes out as [0.31 −0.08 1]. Spins along [−0.01 1 0.05] cost 0.0273 meV per magnetic atom more, and along [1 0.07 −0.40], the hardest, 0.1279. The barrier between the first two is K = 0.0296 MJ/m³. K is less than semilocal functionals usually miss by in an insulator, so which direction is easier isn't settled. The order has less symmetry than the crystal, and this is for the domain whose spins are reversed by the shortest step along [110] and kept by that along [1 −1 0].", "In meV per magnetic atom, the energy along [−0.01 1 0.05] less that along [0.31 −0.08 1] is made of +0.0229 from spin–orbit coupling in second variation and +0.0044 from the dipolar fields between the atoms (without a sample's shape). Half the change in each element's spin–orbit energy is Na +0.0000, V +0.0245, S −0.0008, O −0.0008. That splits what two elements cause together equally between them, and would add up to the first part if second order were exact.", "Orbital moments are means over a site's atoms, projected on orthogonalised (Löwdin) atomic orbitals, in second variation, and positive where parallel to the atom's spin.", "The dipolar part is summed over the spin density of the run without spin–orbit coupling. It leaves out each atom's field on itself, taking an atom to be all the points that lie nearest to it. With touching spheres as the atoms, it would be +0.0043 meV per magnetic atom, in place of +0.0044.", "In its projected form, r²SCAN sees the spin density only along the direction that is being tested, so a tilt of the spins away from that direction has no exchange field.", "The finest k-mesh has 360 points, with a smearing of 0.05 eV. The directions are compared by their free energies at that smearing. The PAW data and the cutoff, of 594 eV, are the defaults of the DFT code.", "The remaining notes are on the crystal's structure and ground state.", "The magnetic order is undecided, since the lowest states are too close to rank with confidence.", "The gap depends on the order: in r²SCAN+U and on the same k-points, another state, with a net moment of 2.0 μB per formula unit, has a gap that is 0.36 eV narrower."]}, "run_times": {"this_property": ["r²SCAN single point (24 atoms, 45 k-points, spin-polarised): 2.0 min on 4 vCPUs (Intel Xeon).", "NumPy and SciPy, dipolar sum over the spin density: 41 s on 4 vCPUs (Intel Xeon).", "r²SCAN single point with force-theorem magnetic anisotropy, continued from the converged state (24 atoms, 45 k-points, 360-point k-mesh for the non-self-consistent bands, spin-polarised): 30 min on 4 vCPUs (Intel Xeon).", "Together these used 2.2 vCPU-hours."]}}